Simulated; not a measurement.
{"formula": "ZnSnSbAs", "space_group": "Cc", "property": "surface energy and band edges", "of": {"face": "(1 1 0)", "terminations": ["Zn, with As at 0.40 Å beneath it as cut", "Sb, with Zn at 0.68 Å beneath it as cut"]}, "method": {"name": "r²SCAN+rVV10 on a slab, with HSE06 for the band edges that are marked so", "program": "dft", "known_error": "We haven't tested such a face's values against measurement."}, "notes": ["The surface stress is rough: in our test on one face of a metal, it went from 0.8 to 1.9 N/m with the mesh and the thickness.", "The cut breaks 4.9 Zn–Sb (2.63 Å), 2.4 Sn–Sb (2.80 Å) and 2.4 Zn–As (2.46 Å) bonds per nm², for the two new faces together.", "The slab's two sides differ, so its energy and stress are their means, and any pair of numbers is in the order of the terminations.", "The slab is bare and stoichiometric. A learned potential (PET-OMat) chose its cut and starting positions, from which r²SCAN+rVV10 relaxed it, with its middle held. A reconstruction may have been missed.", "The remaining notes are on the crystal's structure and ground state.", "The ground state's two gaps alone don't show whether spin–orbit coupling has inverted the bands.", "With spin–orbit coupling a gap in r²SCAN+rVV10 is usually too narrow, unless the bands are inverted, so it needn't be nearer the real one than the gap without."], "caution": "Some of these results are doubtful; see the notes after them.", "structure": {"cell": {"a": 8.575, "b": 8.574, "c": 7.418, "beta": 125.18}, "sites": [["Zn", "4a", 0, 0.1393, 0], ["Sn", "4a", 0.025, 0.3851, 0.5], ["Sb", "4a", 0.1249, 0.1114, 0.7507], ["As", "4a", 0.1498, 0.3632, 0.2494]], "relaxed_in": "r²SCAN+rVV10", "starting_structure": "a calculated one from the Open Quantum Materials Database", "slab": {"atoms": 32, "thickness_A": 21.7, "surface_cell": {"a": 6.06, "b": 7.42, "gamma": 114.0}}}, "values": {"mean_surface_energy_J_per_m2": 0.73, "ionisation_energy_eV": null, "electron_affinity_eV": null, "mean_tensile_surface_stress_averaged_over_directions_N_per_m": 1.2, "outer_atoms_move_out_from_slab_middle_A": [{"Zn": -0.91}, {"Sb": -0.01}]}, "ground_state": {"method": "r²SCAN+rVV10", "program": "dft", "energy_above_hull_meV_per_atom": 12, "magnetic_order": "none"}, "notes_on_the_results": {"notes": ["Once relaxed, the slab seems to have an electric field inside, which tilts its levels from one face to the other. So its levels are unreliable, and aren't given as values.", "Relaxing moves Zn atoms by up to 1.0 Å, so the values are of a face that has rearranged, and may no longer end as it was cut.", "The slab has no gap, because its faces have states of their own or charge passes between them. Moments or a larger reconstruction could open a gap and lower the energy.", "The values leave out spin–orbit coupling, which takes the crystal's gap from 0.18 to 0.07 eV, and can move both band edges. If it inverts the bands, the real face may have states that cross the gap.", "Another cut of this face gives 0.73 J/m², as the mean of its two sides.", "The remaining notes are on the crystal's structure and ground state.", "In r²SCAN+rVV10, a gap as narrow as this crystal's is often half the real one, or less."]}, "run_times": {"this_property": ["The learned potential PET-OMat, first guess at the structure, which DFT may not use (8 atoms): 9 s on 4 vCPUs (AMD EPYC).", "The learned potential PET-OMat, screening and relaxations of candidate slabs, 4 runs (at most 128 atoms): from 42 s (1 face) to 2.8 min (14 faces) on 16 vCPUs, summing to 5.4 min.", "r²SCAN+rVV10 single point, 37 runs: from 15 s (16 atoms, 80 k-points) to 6.5 min (64 atoms, 45 k-points, cell with vacuum) on 16 vCPUs, summing to 70 min.", "r²SCAN+rVV10 single point, 3 runs (8 atoms): from 19 s (150 k-points) to 29 s (140 k-points) on 4 vCPUs (AMD EPYC), summing to 73 s.", "r²SCAN+rVV10 relaxation in a fixed cell, 10 runs (cell with vacuum): from 33 s (24 atoms, 12 k-points, 6 steps) to 5.1 min (64 atoms, 18 k-points, 6 steps) on 16 vCPUs (AMD EPYC), summing to 21 min.", "HSE06 single point with band energies, 2 runs (8 atoms, 75 k-points): 39 s (bands at 3 k-points) and 50 s (bands at 5 k-points) on 16 vCPUs (AMD EPYC).", "r²SCAN+rVV10 single point with band energies (8 atoms, 75 k-points, bands at 1 k-point): 12 s on 4 vCPUs (AMD EPYC).", "r²SCAN+rVV10 single point with band energies, 2 runs (64 atoms, bands at 17 k-points, cell with vacuum): 3.6 min (12 k-points) and 4.1 min (15 k-points) on 16 vCPUs (AMD EPYC).", "HSE06 single point (24 atoms, 12 k-points, cell with vacuum): 17 min on 16 vCPUs (AMD EPYC).", "HSE06 single point, 3 runs (48 atoms, cell with vacuum): from 32 min (6 k-points) to 72 min (8 k-points) on 32 vCPUs (AMD EPYC), summing to 2.4 h.", "Together these used 111 vCPU-hours.", "These runs were for 7 cuts of its faces together."]}}